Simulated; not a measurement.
{"formula": "La2Ni", "space_group": "P-62m", "property": "orbital make-up of the electronic states", "method": {"name": "r²SCAN, with Löwdin's projections of the states", "program": "our DFT code", "known_error": "In our tests on 61 crystals, our DFT code and VASP agreed within 0.05 eV on a centre and 1 point on a share nine times in ten, but another choice of orbitals often changes a share by 10 to 60% of itself, and typically moves a centre by 0.1 eV, or by 0.3 for an early metal's d and 0.7 for a metal's p."}, "notes": ["Our DFT code projects the states on free atoms' orbitals, made orthogonal by Löwdin's method, and our own script averages over energy, so counts and shares are approximate.", "A shell's centre is the mean energy of the middle 80% of its filled states, over all its element's atoms, and its marks are the means around their 10% and 90% points. Its count includes its share of the bonds, so a formally empty shell has one too.", "Energies are from the Fermi level, and states are counted down to −12 eV, or −17 for La 5d. A shell may have gaps between its marks, so its centre is a mean and needn't be a level. Weight in a distant band can pull a mark far out, and the centre too.", "Densities of states are of both spins, and are converged to about 5%, except beside narrow peaks and in dips. Those at the Fermi level are averaged over about 0.1 eV, so beside a steep edge they take in its tail.", "The rest of the states lies in shells that aren't named, such as most elements' outer s, or in no orbital, as between the atoms. Most metals' empty p shells aren't projected on, so their neighbours' counts and shares take in part of that weight.", "The d shell of La is wide enough to take in part of the neighbours' states, so its weight in the filled states and at the Fermi level can be too high.", "The f shell of La is empty in the free atom, so its count is mixed in from other states, and its weight in the filled states and at the Fermi level depends much on the projection."], "values": {"filled_shells": {"La 5d": {"electrons_per_atom": 2.4, "centre_eV": -1.51, "lower_mark_eV": -2.9, "upper_mark_eV": -0.2}, "La 4f": {"electrons_per_atom": 0.2, "centre_eV": -1.38, "lower_mark_eV": -2.5, "upper_mark_eV": -0.2}, "Ni 3d": {"electrons_per_atom": 8.8, "centre_eV": -1.93, "lower_mark_eV": -2.4, "upper_mark_eV": -1.4}}, "states_at_the_fermi_level_per_eV_per_atom": 1.1, "mean_states_per_eV_per_atom_in_ranges_from_the_fermi_level": {"−1.5 to 0 eV": 0.89, "−0.3 to 0 eV": 1.23, "0 to 0.3 eV": 0.92, "0 to 1.5 eV": 1.2}, "shares_at_the_fermi_level_percent": {"La 5d": 64, "Ni 3d": 15, "La 4f": 6, "the rest": 15}, "states_at_the_fermi_level_per_eV_per_atom_of_its_element": {"La 5d": 1.05, "La 4f": 0.098, "Ni 3d": 0.49}}, "structure": {"cell": {"a": 7.425, "c": 5.082}, "sites": [["La", "3f", 0.3827, 0, 0], ["La", "3g", 0.7134, 0, 0.5], ["Ni", "1a", 0, 0, 0], ["Ni", "2d", "1/3", "2/3", 0.5]], "relaxed_in": "r²SCAN", "starting_structure": "a calculated one from the Alexandria database"}, "ground_state": {"method": "r²SCAN", "program": "our DFT code", "energy_above_hull_meV_per_atom": 44, "magnetic_order": "none"}, "notes_on_the_results": {"notes": ["Within 1.5 eV of the Fermi level the density of states, per eV and atom and averaged over about 0.1 eV, is highest (1.71) at the upper end of that range. Within 1.5 eV of the Fermi level it is lowest (0.24) at −1.45 eV.", "The remaining notes are on the crystal's structure and ground state.", "Another structure of this formula, one from Alexandria in space group C2/m, lies 27 meV per atom below the crystal."]}, "run_times": {"this_property": ["Our DFT code, r²SCAN single point with density of states (9 atoms, 252 k-points, 1,300-point k-mesh for the density of states): 49 s on 16 vCPUs (Intel Xeon)."]}}